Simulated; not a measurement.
{"formula": "Y3Ni3Zn", "space_group": "Cmcm", "property": "optical response and colour of a metal", "method": {"name": "r²SCAN", "program": "dft", "known_error": "In our tests on 21 metals, its reflectance near 633 nm missed the measured one by 4 percentage points in the median, but by 19 to 28 in copper, TiN and AuAl₂, and in an earlier test by 38 in VN."}, "notes": ["The spectrum is that of independent particles, without local fields or spin–orbit coupling. The free electrons' damping isn't calculated, but taken as 0.1 eV. The transitions between bands are smeared by 0.1 eV, and their lifetimes, which would smooth peaks and dips, are left out.", "A reflectance is a flat surface's at normal incidence, and the colour is that of its mirror reflection in daylight. They and ε are means over polarisations. The film is free-standing and has that mean ε, and the sunlight is AM1.5G. The sphere is far smaller than the wavelength, and a value for a range is a mean over photon energy.", "The lowest plasmon is taken as the first energy at which ε₁ rises through zero with an ε₂ under 2, or under 5 if that zero is sharp. The strongest peak of energy loss can lie far higher. Over 8 eV ε₁ often grazes zero, so the plasmon can be many eV wide, and another zero could have counted. Its energy hasn't been tested against measurement."], "structure": {"cell": {"a": 4.166, "b": 9.746, "c": 12.96}, "sites": [["Y", "4c", 0, 0.0109, 0.25], ["Y", "8f", 0, 0.2941, 0.1035], ["Ni", "4c", 0, 0.7143, 0.25], ["Ni", "8f", 0, 0.418, 0.5897], ["Zn", "4a", 0, 0, 0]], "relaxed_in": "r²SCAN", "starting_structure": "a calculated one from the Alexandria database"}, "values": {"unscreened_plasma_energy_of_free_electrons_eV": 3.2, "least_unscreened_plasma_energy_over_polarisations_eV": 2.26, "polarisation_of_plasmon_and_onset": "along a", "lowest_plasmon_eV": 13.35, "interband_onset_eV": null, "reflectance_percent": {"450 nm": 54, "550 nm": 54, "633 nm": 54, "650 nm": 54}, "permittivity_at_633_nm": {"ε1": -1.7, "ε2": 18}, "interband_ε2": {"0.5 eV": 74, "0.75 eV": 49, "1 eV": 41, "1.25 eV": 32, "1.5 eV": 21, "2 eV": 18, "3 eV": 13, "5 eV": 4.8}, "plasmonic_quality_−ε1/ε2_at_633_nm": 0.09, "colour_CIELAB": {"L*": 78, "a*": 0, "b*": 0, "C*": 1}, "sunlight_absorbed_by_an_opaque_piece_percent": 39, "daylight_through_a_10_nm_film_percent": 25, "width_of_hyperbolic_range_eV": 0.0, "absorption_of_a_small_sphere_in_water_um2_per_um3": {"400 to 700 nm": 17, "700 to 1350 nm": 5.5}, "mean_interband_ε2_from_800_to_2500_nm": 41}, "ground_state": {"method": "r²SCAN", "program": "dft", "energy_above_hull_meV_per_atom": 5, "magnetic_order": "none"}, "notes_on_the_results": {"notes": ["The free electrons' plasma energy is 3.20 eV (4.4 along a, 2.5 along b and 2.3 along c). The plasmon is given for light polarised along a, where the crystal conducts best. That polarisation's ε₁ first rises through zero at 5.71 eV, but with an ε₂ of 4.6 that is too damped to count as a plasmon. With such a loss a zero counts only if its width is under a fifth of its energy, and this one's width is 2.31 eV. The lowest zero that is sharp, or has little loss, is the plasmon at 13.35 eV.", "For light polarised along a, the ε₂ of the transitions between bands is already over 1 at 0.3 eV, the lowest energy that is looked at, so no onset is given. A clear window, in which it stays under 1 just above the plasmon, is looked for only where the plasmon lies under 5 eV.", "At 633 nm, by axis, ε is −1.9 + 13i along a, 0.50 + 21i along b and −3.8 + 20i along c. Depending on the polarisation, it reflects 50% along a, 54% along b and 58% along c, a contrast of 7 points by the unrounded values.", "The absorption of a small sphere of it in water has no strong, clear peak between 0.5 and 5 eV, but rises to 97 μm² per μm³ by 5 eV. The sphere's plasmon needs ε₁ near −3.5 and a small ε₂.", "From 1.60 eV to 2.33 eV, ε₁ is negative for one polarisation and positive for another, and that is the widest of several such stretches. But to count as hyperbolic it has to be larger in size than ε₂ in both, and no such range is 0.05 eV wide. Within that stretch it comes nearest at 1.88 eV, where ε is −2.9 + 13i along a, 0.81 + 21i along b and −3.9 + 21i along c."]}, "run_times": {"this_property": ["r²SCAN single point with independent-particle optics (14 atoms, 288 k-points, 144-point k-mesh for the optics, 239 bands, k·p interpolation between the k-points): 64 s on 16 vCPUs (AMD EPYC)."]}}